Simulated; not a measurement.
{"subject": "Diffusion of one Sb adatom on Rh(110)", "series": ["Adatoms on Rh(110), in which the adatom changes", "Sb adatoms on metals' fcc (110) faces, in which the substrate's metal changes"], "substrate": "The cell has Rh₈₄ and one adatom, in 10.69 × 11.34 Å at 90°, and is 23.5 Å high. It was cut from the fcc crystal (a = 3.780 Å in PBEsol), with close-packed rows along x, and its lowest 36 atoms are held. The clean slab was relaxed in each semilocal method, also from one random shake, which found nothing lower by over 0.02 eV. No other reconstruction was tried, whatever the real face does.", "method": {"PBEsol": "Plane-wave PAW in the DFT code, with a cutoff of 420 eV (the middle of a smooth one), 3 × 3 k-points centred on Γ, Gaussian smearing of 0.15 eV extrapolated to zero, and a dipole correction. Sites and saddles were run without spin, unless a test of each found a lower magnetic state. Each site and saddle is converged to 0.03 eV/Å on DFT's own forces, and each saddle's DFT curvature along its path is negative or nearly zero, unless a doubt says otherwise. Forces had an SCF tolerance of 1e-6 eV an atom, which is looser than the default. Each energy had the default, and the program's search for lower electronic states. In a magnetic slab that search keeps the order of the slab's moments.", "r²SCAN+rVV10": "Converged in the same way at its own lattice constant (+0.2%), with a cutoff of 450 eV. Its points began at PBEsol's, and it had no search of its own for other sites or paths.", "RPBE": "Converged in the same way at its own lattice constant (+1.9%), with a cutoff of 420 eV. Its points began at PBEsol's, and it had no search of its own for other sites or paths.", "search": "The learned potential PET-MAD-S v1.6.0, corrected to this case's 24 PBEsol points, proposed the structures. From 7 unlike places it found 1 site and traced 2 paths between sites, and 2 exchanges with one surface atom, of which DFT followed the lowest if it came within about 0.6 eV of the hops. Every energy here is DFT's, but which sites a saddle joins, and the stability of each point in other directions, rest on that corrected potential.", "left_out": "The energies have no zero-point or thermal part, and no spin–orbit coupling. The cell is neutral, and the surface has no defects but those named."}, "known_errors": ["Against 87 measured barriers on flat faces, mostly of metals, r²SCAN+rVV10's median error is 26% (0.08 eV), more often too high than too low, which misses our mark of 20%. Between cases that share an adatom or a substrate and differ by over 0.1 eV, it has the right order in 169 of 186 pairs, with a mean error of 47% of the mean difference. The measurements have errors too, and those of different laboratories sometimes differ severalfold. On the 67 that all three have, the median errors are 25% in r²SCAN+rVV10, 26% in PBEsol and 19% in RPBE.", "Against 26 measured adsorption energies of metal atoms, nearly all on metals, r²SCAN+rVV10's median error is 26% (0.53 eV; always guessing the measured median gives 15%), and it binds too strongly in 21. That misses our mark of 10%.", "A harder search from other starts, begun on another potential, was made for 24 random cases of this sort. It changed none of 31 barriers by over 0.03 eV, and 2 more had a value in only one of the searches. Rearranged structures are only met by chance, and it met one over 0.1 eV below the usual search's lowest in 1 of those cases. In one its lowest site was 1.6 eV (20%) higher.", "In 15 random cases on flat metals, two more layers with a finer k-mesh and more vacuum changed barriers by a mean of 0.01 eV (2% of their mean size) and at most 0.03 eV, and adsorption energies by a mean of 0.04 eV (1% or less of their mean size) and at most 0.14 eV. In 1 case the larger cell gave no barrier. In one more the two cells' lowest sites were unlike structures, 2.8 eV apart.", "In 11 random cases on flat metals, a wider cell changed barriers by a mean of 0.01 eV (3% of their mean size) and at most 0.07 eV, and adsorption energies by a mean of 0.04 eV (1% of their mean size) and at most 0.11 eV. In one more the two cells' lowest sites were unlike structures, 1.1 eV apart."], "meanings": "An adsorption energy is from the clean slab and the free atom, and is negative where the atom binds. A barrier for hopping is the highest saddle on the lowest route that was found from the adatom's lowest site to a copy of it, less that site's energy. A structure counts as rearranged, and not as a site, if an atom of the slab has left its place, or if the adatom lies over 2 Å below where it would touch the slab from above (by covalent radii). In an exchange the adatom takes a surface atom's place, and that atom becomes the adatom. Its barrier also counts from the lowest site.", "doubts": ["Some of these results are doubtful; see the notes after them."], "energies_eV": {"barrier for hopping, in the easiest direction": {"PBEsol": 0.604, "r²SCAN+rVV10": 0.548, "RPBE": 0.526}, "barrier for hopping, in any other direction": {"PBEsol": 1.53, "r²SCAN+rVV10": 1.439, "RPBE": 1.254}, "barrier for exchange with a surface atom": {"PBEsol": 1.153, "r²SCAN+rVV10": 1.074, "RPBE": 0.982}, "adsorption energy": {"PBEsol": -5.777, "r²SCAN+rVV10": -5.396, "RPBE": -4.582}}, "agreement_between_methods": ["The barrier for hopping spans 0.078 eV among these 3 methods, or 14% of their mean size.", "The adsorption energy spans 1.195 eV among these 3 methods, or 23% of their mean size.", "Of the easiest hop and exchange, the easiest hop is lower in PBEsol, r²SCAN+rVV10 and RPBE.", "They agree on the sign of each energy that more than one of them gives."], "rates_per_second": {"about": "At 25, 100, 250 and 400 °C, for crossing one copy of that saddle from the site that its barrier counts from, by transition-state theory with no tunnelling or recrossing. Every method takes PBEsol's prefactors, which treat the adatom alone, on a held slab, as a quantum harmonic oscillator. The prefactors haven't been checked against measurements, and an error of 0.1 eV in a barrier changes a rate 49-fold at 25 °C and 5.6-fold at 400 °C.", "hopping, in the easiest direction": {"prefactor": "1.6e12, 1.7e12, 1.7e12, 1.7e12 (from vibrations of 2.2, 3.5 and 4.5 THz at the site, and 4.3 and 4.9 THz across the saddle)", "PBEsol": "1.0e2, 1.1e4, 2.5e6, 5.0e7", "r²SCAN+rVV10": "9.0e2, 6.5e4, 8.7e6, 1.3e8", "RPBE": "2.1e3, 1.3e5, 1.4e7, 1.9e8", "fastest_over_slowest": "21, 11, 5.6, 3.8"}, "hopping, in any other direction": {"prefactor": "1.8e12, 1.8e12, 1.8e12, 1.8e12 (from vibrations of 2.2, 3.5 and 4.5 THz at the site, and 3.5 and 5.5 THz across the saddle)", "PBEsol": "2.5e-14, 4.0e-9, 3.3e-3, 6.4e0", "r²SCAN+rVV10": "8.7e-13, 6.7e-8, 2.5e-2, 3.1e1", "RPBE": "1.2e-9, 2.1e-5, 1.5e0, 7.5e2", "fastest_over_slowest": "4.6e4, 5.3e3, 4.6e2, 1.2e2"}, "exchange with a surface atom": {"prefactor": "1.6e12, 1.7e12, 1.7e12, 1.7e12 (assumed to be that for hopping in the easiest direction, so these rates may be tenfold off or more)", "PBEsol": "5.3e-8, 4.4e-4, 1.3e1, 3.9e3", "r²SCAN+rVV10": "1.2e-6, 5.2e-3, 7.4e1, 1.5e4", "RPBE": "4.1e-5, 9.0e-2, 5.7e2, 7.4e4", "fastest_over_slowest": "7.8e2, 2.0e2, 44, 19"}}, "routes_in_PBEsol": {"barrier for hopping, in the easiest direction": "The route runs along the close-packed rows. On the corrected potential the route has 1 move, of 2.7 Å, and advances by (2.7, 0.0) Å.", "barrier for hopping, in any other direction": "The route runs across the close-packed rows. On the corrected potential the route has 1 move, of 3.8 Å, and advances by (0.0, -3.8) Å.", "barrier for exchange with a surface atom": "On the corrected potential the Rh atom that is pushed out ends 4.7 Å from where the adatom was, across the close-packed rows."}, "sites_and_saddles_in_PBEsol": {"lowest site": {"place": "a hollow of the trough", "nearest_neighbours_A": "1 Rh at 2.65, 4 Rh at 2.70", "height_over_the_clean_slab's_outermost_atom_A": 1.39, "most_displaced_atom_of_the_slab": "Rh, by 0.07 Å", "adatom's_Bader_charge_e": 0.36, "adatom's_Hirshfeld_moment_muB": 0.0, "change_in_the_work_function_eV": -0.01, "atoms_around_the_adatom_A": "Sb 0.00 0.00 0.00; Rh 0.00 0.00 -2.65; Rh -1.35 -1.90 -1.35; Rh -1.35 1.90 -1.35; Rh 1.36 -1.90 -1.35; Rh 1.36 1.90 -1.35; Rh -2.69 0.00 -2.57; Rh 2.69 0.00 -2.57"}, "saddle of the hop in the easiest direction": {"energy_over_the_lowest_site_eV": 0.604, "place": "a long bridge, in the trough", "nearest_neighbours_A": "2 Rh at 2.49, 2 Rh at 2.91", "height_over_the_clean_slab's_outermost_atom_A": 1.43, "most_displaced_atom_of_the_slab": "Rh, by 0.16 Å", "adatom's_Bader_charge_e": 0.41, "adatom's_Hirshfeld_moment_muB": 0.0, "change_in_the_work_function_eV": -0.05, "adatom's_rough_share_of_the_motion_along_the_path": 0.96, "atoms_around_the_adatom_A": "Sb 0.00 0.00 0.00; Rh 0.00 2.05 -1.42; Rh 0.00 -2.05 -1.42; Rh 1.33 0.00 -2.58; Rh -1.34 0.00 -2.58; Rh 2.69 -1.92 -1.41; Rh 2.69 1.92 -1.41; Rh -2.70 -1.92 -1.41; Rh -2.70 1.92 -1.41"}, "saddle of the hop in another direction": {"energy_over_the_lowest_site_eV": 1.53, "place": "a short bridge, on a row", "nearest_neighbours_A": "2 Rh at 2.47", "height_over_the_clean_slab's_outermost_atom_A": 2.05, "most_displaced_atom_of_the_slab": "Rh, by 0.13 Å", "adatom's_Bader_charge_e": 0.37, "adatom's_Hirshfeld_moment_muB": 0.0, "change_in_the_work_function_eV": -0.11, "adatom's_rough_share_of_the_motion_along_the_path": 1.0, "atoms_around_the_adatom_A": "Sb 0.00 0.00 0.00; Rh -1.45 -0.02 -1.99; Rh 1.45 -0.02 -1.99; Rh 0.00 1.86 -3.25; Rh 0.00 -1.90 -3.25; Rh 1.33 3.76 -2.05; Rh -1.33 3.76 -2.05; Rh 1.33 -3.80 -2.05; Rh -1.33 -3.80 -2.05; Rh 4.03 -0.02 -2.06; Rh -4.03 -0.02 -2.06"}, "saddle of the exchange": {"energy_over_the_lowest_site_eV": 1.153, "nearest_neighbours_A": "1 Rh at 2.54, 1 Rh at 2.61, 1 Rh at 2.67, 1 Rh at 2.73, 1 Rh at 3.00", "height_over_the_clean_slab's_outermost_atom_A": 0.67, "most_displaced_atom_of_the_slab": "Rh, by 2.16 Å, with its neighbours 1 Rh at 2.47, 1 Sb at 2.54, 1 Rh at 2.56, 1 Rh at 2.61, 1 Rh at 2.93 Å", "adatom's_Bader_charge_e": 0.47, "adatom's_Hirshfeld_moment_muB": 0.0, "change_in_the_work_function_eV": -0.06, "adatom's_rough_share_of_the_motion_along_the_path": 0.51, "atoms_around_the_adatom_A": "Sb 0.00 0.00 0.00; Rh -1.04 -2.28 0.42; Rh 1.23 1.25 -1.93; Rh -1.49 1.20 -1.85; Rh 2.57 -0.63 -0.65; Rh -2.84 -0.72 -0.64; Rh -0.14 3.11 -0.64; Rh 1.15 -2.49 -1.82; Rh -0.15 -0.65 -3.24; Rh -1.50 -2.54 -1.99; Rh 2.55 3.15 -0.67; Rh 2.53 -0.65 -3.24"}, "end of the exchange": {"nearest_neighbours_A": "1 Rh at 2.63, 1 Rh at 2.68, 1 Rh at 2.72, 1 Rh at 2.75, 1 Rh at 2.77, 1 Rh at 2.84, 1 Rh at 2.88, 1 Rh at 2.90", "height_over_the_clean_slab's_outermost_atom_A": 0.32, "most_displaced_atom_of_the_slab": "Rh, by 2.72 Å, with its neighbours 1 Rh at 2.51, 1 Rh at 2.54, 1 Rh at 2.55, 1 Sb at 2.63, 1 Rh at 2.73 Å", "place": "in the place of the atom that it pushed out", "adatom's_Bader_charge_e": 0.53, "adatom's_Hirshfeld_moment_muB": 0.0, "change_in_the_work_function_eV": -0.11, "atoms_around_the_adatom_A": "Sb 0.00 0.00 0.00; Rh -1.62 -1.84 0.95; Rh 2.66 0.02 -0.29; Rh 1.26 -1.86 -1.53; Rh 1.26 1.91 -1.52; Rh -1.43 1.86 -1.47; Rh -1.44 -1.87 -1.58; Rh -2.86 -0.02 -0.27; Rh -0.09 0.01 -2.89; Rh -0.10 -3.74 -0.29; Rh -0.09 3.82 -0.32; Rh 2.59 0.02 -2.89; Rh -2.77 0.02 -2.90"}}, "clean_surface": {"work_function_eV": {"PBEsol": 4.78, "r²SCAN+rVV10": 4.71, "RPBE": 4.5}, "top_layer's_d_band_centre_from_the_Fermi_level_eV": {"PBEsol": {"Rh": -1.75}}, "largest_Hirshfeld_moment_of_an_atom_muB": {"PBEsol": 0.0, "r²SCAN+rVV10": 0.97, "RPBE": 0.0}}, "free_atom": {"moment_muB": {"PBEsol": 3.0, "r²SCAN+rVV10": 3.0, "RPBE": 3.0}}, "notes_on_the_results": {"doubts": ["The clean slab is magnetic in r²SCAN+rVV10 (up to 0.97 μB on an atom), but not in PBEsol and RPBE. That magnetism may be an error of the functional, which its values then carry."]}, "run_times": ["r²SCAN+rVV10 relaxation of a bulk metal in the DFT code (1 atoms): 9 s on 8 vCPUs (AMD EPYC).", "r²SCAN+rVV10 relaxation of a clean slab (84 atoms): 2,043 s on 16 vCPUs (AMD EPYC).", "PBEsol relaxation of a bulk metal in the DFT code (1 atoms): 8 s on 8 vCPUs (AMD EPYC).", "PBEsol relaxation of a clean slab, 2 runs (84 atoms): 88 to 456 s each on 16 vCPUs (AMD EPYC).", "search for sites and paths on the learned potential PET-MAD-S v1.6.0 (85 atoms): 137 s on 8 vCPUs (AMD EPYC).", "PBEsol single points that steer the search in the DFT code, 4 runs (85 atoms): 8 to 30 s each on one H100.", "search for sites and paths on the learned potential PET-MAD-S v1.6.0, corrected to the DFT points so far, 3 runs (85 atoms): 189 to 269 s each on 8 vCPUs (AMD EPYC, Intel Xeon).", "PBEsol points that settle a minimum, and its search for lower states, in the DFT code, 2 runs (85 atoms): 37 to 40 s each on one H100.", "PBEsol points that settle a saddle, and its search for lower states, in the DFT code, 4 runs (85 atoms): 37 to 51 s each on one H100.", "PBEsol single point of a clean slab, with the search for lower states, in the DFT code (84 atoms): 378 s on 16 vCPUs (AMD EPYC).", "PBEsol states of a free atom in the DFT code (1 atoms): 12 s on 8 vCPUs (AMD EPYC).", "PBEsol single points for the adatom's vibrations in the DFT code, 3 runs (85 atoms): 18 to 27 s each on one H100.", "r²SCAN+rVV10 single point of a clean slab, with the search for lower states, in the DFT code (84 atoms): 506 s on 16 vCPUs (AMD EPYC).", "r²SCAN+rVV10 states of a free atom in the DFT code (1 atoms): 40 s on 8 vCPUs (AMD EPYC).", "r²SCAN+rVV10 points that settle a minimum, and its search for lower states, in the DFT code (85 atoms): 49 s on one H100.", "r²SCAN+rVV10 points that settle a saddle, and its search for lower states, in the DFT code, 3 runs (85 atoms): 64 to 100 s each on one H100.", "RPBE relaxation of a bulk metal in the DFT code (1 atoms): 8 s on 8 vCPUs (AMD EPYC).", "RPBE relaxation of a clean slab, 2 runs (84 atoms): 84 to 387 s each on 16 vCPUs (AMD EPYC).", "RPBE single point of a clean slab, with the search for lower states, in the DFT code (84 atoms): 395 s on 16 vCPUs (AMD EPYC).", "RPBE states of a free atom in the DFT code (1 atoms): 14 s on 8 vCPUs (AMD EPYC).", "RPBE points that settle a minimum, and its search for lower states, in the DFT code (85 atoms): 38 s on one H100.", "RPBE points that settle a saddle, and its search for lower states, in the DFT code, 3 runs (85 atoms): 34 to 65 s each on one H100."]}